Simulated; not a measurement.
{"stack_from_the_bottom_up": "Cu(111) | about 10 Å of melt-quenched W2C | Cu(111)", "subject": "The electrical resistance and the adhesion of a thin melt-quenched film between two conductors, as at the floor of a via in a chip's wiring.", "series": ["Conductors on both sides of about 10 Å of melt-quenched W2C (what changes is the conductor)", "Liners between two crystals of Cu(111) (what changes is the liner, which is one sheet, a film of about 1 nm, or a few such films)"], "method": {"structure": "Plane-wave PAW r²SCAN in our DFT code, at 0 K, with a smooth cutoff centred on 450 eV and no spin–orbit coupling. The slab has 200 atoms and 78 Å², with vacuum beyond it and a dipole correction. Its crystals share one plane lattice, at which each bulk was relaxed along the normal. Each lead's outer planes keep that bulk's spacing, and the upper ones move as one block. The rest was relaxed with 10 k-points in the plane and 0.2 eV of Gaussian smearing, without spin.", "search": "The film's atoms were placed at random and heated to 5250 K between frozen leads, at a chosen density, on the learned potential PET-MAD-XS. It was cooled at once or within up to 7 ps (with every mass set to 40 u), and then briefly warmed to 700 K with the leads and its thickness free. Of 45 such quenches, PET-MAD picked the lowest that kept both leads whole and were nowhere much ordered, or else the least ordered. r²SCAN relaxed 3, which can order one further, and its lowest is given. So they're small samples of a very fast quench, chosen against order, and neither the film's lowest form nor a deposited film.", "resistance": "Landauer transmission at zero bias between two semi-infinite perfect crystals, from plane-wave PAW DFT in our DFT code, in r²SCAN, PBEsol and LAK (the meta-GGA of Lebeda, Aschebrock and Kümmel), all on one structure. The junction's potential comes from a slab of 340 atoms, with about 15 Å or more of each crystal, k-points that span 38 Å or more, a Gaussian smearing of 0.1 eV and no search for lower electronic states. Each crystal's potential comes from a bulk run of its own. The plane waves fade out smoothly around 450 eV in r²SCAN, 390 eV in PBEsol and 570 eV in LAK. The conductance per area, G, is averaged over the electrons' energies at 300 K, with the atoms at rest, and is summed over 74 inequivalent k-points in r²SCAN, on a fixed mesh of 12×12. With G₁ and G₂ the perfect crystals' ballistic conductances, the specific resistance is 1/G − (1/G₁ + 1/G₂)/2, a formula that takes the arriving electrons' directions to be randomised. 1 fΩ m² is 10⁻¹⁵ Ω m².", "adhesion": "The stack is parted at the weakest rigid cut that was found, which may run through the film, along one of its faces or just inside a lead. The rigid work of separation leaves each half's atoms as they were. The potentials ranked 95 partings, and r²SCAN their best 3. The relaxed work is the same cut's, and is lowered by any energy that the quenched film frees by rearranging, so that cut or another may relax to much less. The whole film is also parted rigidly from each lead, which strips off any of its light atoms that have bonded to that lead, and can leave one with no neighbour. Each half keeps the stack's plane lattice, and for the relaxed work was shaken and relaxed by r²SCAN, with no search for reconstructions. The energies are single points with 22 k-points and 0.15 eV of smearing, extrapolated to none, each with a search for lower electronic states, which tries other magnetic orders in r²SCAN only. PBEsol and RPBE use r²SCAN's structures, scaled evenly to their own mean volume of the two leads."}, "checks_and_errors": {"resistance": "This method missed its lab check. On sharp joins of 27 pairs of elemental metals, the main method differed from the resistances measured in cold, mostly sputtered multilayers by a factor of 1.8 on average, with 16 too high, and several off by over threefold. A magnet counted by a quarter of the sum of its two spins' resistances. Without the 4 pairs that mix most in those samples the mean factor was 1.6. Where two pairs' measurements differ by over 75%, it ordered them rightly 83% of the time. Through a layer of h-BN it was many orders of magnitude under the one measurement, whose transferred sheet may not have been in clean contact. We found no usable measurement for a conducting liner, a residue or a compound's join. As a second code, SIESTA with TBtrans repeated 88 of our smaller junctions in PBEsol, on the same structures and by the same formula. Of those, 53 had a liner or residue, and 81 were drawn at random. It gave no result on 2 more. It hadn't finished 2 more. Our DFT code's whole resistance differed from SIESTA's by a median 1.9%, and by at most 17%.", "adhesion": "Works of adhesion missed our lab check, on 12 similar pairs, nearly all with Cu. Clean cells at 0 K differed from the measurements, most of which were made hot, by 99% of their size on average (10 too high).", "our_tests_of_these_stacks": "In 12 stacks without a quenched film, longer leads with refined k-points moved the resistance by under 4%, but by 9% through graphene, and in eight denser k-points moved the work by under 1%. The other samples show how much the arrangement matters. No wider repeat or slower quench was tried.", "limits": "Each sample is one small periodic patch, whose atoms are at rest. Semilocal functionals can make an oxide or a nitride conduct too well."}, "layers_in_r²SCAN": {"lower Cu": {"crystal": "fcc", "surface_cells": 14, "principal_strains_in_the_plane_percent": [0.0, 0.0], "strain_along_the_normal_percent": 0.0}, "W2C": {"atoms": {"W": 40, "C": 20}, "atoms_per_nm2": 77.4, "range_of_their_heights_A": 9.44}, "upper Cu": {"crystal": "fcc", "surface_cells": 14, "principal_strains_in_the_plane_percent": [0.0, 0.0], "strain_along_the_normal_percent": 0.0, "least_angle_between_its_closest_rows_and_those_of_the_crystal_below_deg": 0, "orientation": "the lower lead's, turned by 180° about the normal"}}, "resistance": {"by_method": {"r²SCAN": {"specific_resistance_fOhm_m2": 2.31, "conductance_per_fOhm_m2": 0.3114, "perfect_crystal's_ballistic_conductance_per_fOhm_m2": 1.12, "percent_of_channels_reflected": 72.1, "change_in_the_resistance_on_every_other_k_point_percent": 0.2}, "PBEsol": {"specific_resistance_fOhm_m2": 2.24, "conductance_per_fOhm_m2": 0.3187, "perfect_crystal's_ballistic_conductance_per_fOhm_m2": 1.11, "percent_of_channels_reflected": 71.4, "change_in_the_resistance_on_every_other_k_point_percent": 0.3}, "LAK": {"specific_resistance_fOhm_m2": 2.4, "conductance_per_fOhm_m2": 0.3029, "perfect_crystal's_ballistic_conductance_per_fOhm_m2": 1.12, "percent_of_channels_reflected": 72.8, "change_in_the_resistance_on_every_other_k_point_percent": 0.2}}, "range_across_methods_as_percent_of_their_mean": 7.1, "what_it_adds_to_a_via_of_10_by_10_nm_in_r²SCAN_ohm": 23.1}, "adhesion": {"the weakest cut": {"rigid_work_of_separation_J_m2": {"r²SCAN": 3.12, "PBEsol": 3.26, "RPBE": 2.25}, "relaxed_work_of_separation_J_m2": {"r²SCAN": 2.85, "PBEsol": 3.01, "RPBE": 2.06}, "where": "The cut leaves the film whole, and tears 14 Cu from the upper lead (whose planes have 14).", "work_functions_of_the_relaxed_faces_in_r²SCAN_eV": {"lower half": 4.63, "upper half": 4.84}}, "lower Cu | W2C": {"rigid_work_of_parting_the_whole_film_from_that_lead_J_m2": {"r²SCAN": 3.24, "PBEsol": 3.5, "RPBE": 2.57}}, "W2C | upper Cu": {"rigid_work_of_parting_the_whole_film_from_that_lead_J_m2": {"r²SCAN": 3.34, "PBEsol": 3.61, "RPBE": 2.65}}}, "other_samples": [{"upper_lead's_orientation": "turned by 180° about the normal from the given form's", "r²SCAN_energy_over_the_given_form_J_m2": 0.144, "r²SCAN_specific_resistance_fOhm_m2": 2.58, "r²SCAN_rigid_work_of_separation_J_m2": 3.1, "r²SCAN_relaxed_work_of_separation_J_m2": 2.86, "notes": ["The film is disordered, apart from any layering.", "The cut leaves the film whole, and tears 28 Cu from the upper lead (whose planes have 14).", "As the halves relaxed, 2 of the film's 60 atoms moved by over 0.5 Å, and the furthest went 0.9 Å.", "On parting, 1 Cu of the leads moved by over 1 Å (up to 1.1), and the relaxed work includes whatever that rebuilding gains."]}, {"upper_lead's_orientation": "turned by 180° about the normal from the given form's", "r²SCAN_energy_over_the_given_form_J_m2": 0.214, "r²SCAN_specific_resistance_fOhm_m2": 2.32, "r²SCAN_rigid_work_of_separation_J_m2": 3.1, "r²SCAN_relaxed_work_of_separation_J_m2": 3.05, "notes": ["The film is disordered, apart from any layering.", "The cut leaves the film whole, and tears 28 Cu from the lower lead (whose planes have 14).", "As the halves relaxed, none of the film's 60 atoms moved by over 0.5 Å, and the furthest went 0.1 Å."]}], "bonds_and_charges_in_r²SCAN": {"W2C": {"its_atoms": {"W": {"atoms": 40, "mean_bader_charge_e": 0.77}, "C": {"atoms": 20, "mean_bader_charge_e": -1.54}}, "their_neighbours": {"C-C": {"shortest_A": 2.72}, "C-Cu": {"shortest_A": 1.91, "within_2.5_A": {"for_each_atom": 0.7, "mean_A": 2.06}}, "C-W": {"shortest_A": 1.97, "within_2.65_A": {"for_each_atom": 5.5, "mean_A": 2.19}}, "W-C": {"shortest_A": 1.97, "within_2.65_A": {"for_each_atom": 2.7, "mean_A": 2.19}}, "W-Cu": {"shortest_A": 2.51, "within_3.32_A": {"for_each_atom": 1.6, "mean_A": 2.85}}, "W-W": {"shortest_A": 2.5, "within_3.48_A": {"for_each_atom": 9.6, "mean_A": 2.93}}}, "the_leads'_atoms_that_it_touches_beyond_that_range": {"Cu": {"atoms": 28, "mean_bader_charge_e": 0.0}}}, "the leads' deeper relaxed planes": {"lower Cu": {"Cu": {"atoms": 28, "mean_bader_charge_e": 0.0}}, "upper Cu": {"Cu": {"atoms": 28, "mean_bader_charge_e": 0.0}}}, "net_bader_charge_e_per_nm2": {"lower Cu": -0.1, "W2C": 0.0, "upper Cu": 0.1}}, "notes": ["The film is disordered, apart from any layering: in its most ordered slice of 16 heavy atoms, the strongest Bragg peak off the normal has 0.72 of a lattice's amplitude, against 0.70 for random places.", "Of its 20 C atoms, the lower lead bonds to 3 and the upper to 3.", "As the halves relaxed, 2 of the film's 60 atoms moved by over 0.5 Å, and the furthest went 0.7 Å."], "structure": {"about": "The relaxed slab. Its first 28 atoms and its next 28 are perfect crystal, which the lower and the upper lead continue.", "cell_A": [[8.7585, 0.0, 0.0], [2.1896, 8.8493, 0.0], [0.0, 0.0, 42.0]], "atoms_A": [["Cu", 5.839, 5.057, 8.564], ["Cu", 5.839, 7.585, 8.564], ["Cu", 3.649, 1.264, 8.564], ["Cu", 3.649, 3.793, 8.564], ["Cu", 3.649, 6.321, 8.564], ["Cu", 1.46, 0.0, 8.564], ["Cu", 1.46, 2.528, 8.564], ["Cu", 1.46, 5.057, 8.564], ["Cu", 10.218, 7.585, 8.564], ["Cu", 8.029, 1.264, 8.564], ["Cu", 8.029, 3.793, 8.564], ["Cu", 8.029, 6.321, 8.564], ["Cu", 5.839, 0.0, 8.564], ["Cu", 5.839, 2.528, 8.564], ["Cu", 5.109, 6.321, 6.5], ["Cu", 2.92, 0.0, 6.5], ["Cu", 2.92, 2.528, 6.5], ["Cu", 2.92, 5.057, 6.5], ["Cu", 2.92, 7.585, 6.5], ["Cu", 0.73, 1.264, 6.5], ["Cu", 9.488, 3.793, 6.5], ["Cu", 9.488, 6.321, 6.5], ["Cu", 7.299, 0.0, 6.5], ["Cu", 7.299, 2.528, 6.5], ["Cu", 7.299, 5.057, 6.5], ["Cu", 7.299, 7.585, 6.5], ["Cu", 5.109, 1.264, 6.5], ["Cu", 5.109, 3.793, 6.5], ["Cu", 6.54, 4.324, 32.949], ["Cu", 6.54, 1.796, 32.949], ["Cu", 8.73, 8.117, 32.949], ["Cu", 8.73, 5.588, 32.949], ["Cu", 8.73, 3.06, 32.949], ["Cu", 8.73, 0.532, 32.949], ["Cu", 2.161, 6.852, 32.949], ["Cu", 2.161, 4.324, 32.949], ["Cu", 2.161, 1.796, 32.949], ["Cu", 4.35, 8.117, 32.949], ["Cu", 4.35, 5.588, 32.949], ["Cu", 4.35, 3.06, 32.949], ["Cu", 4.35, 0.532, 32.949], ["Cu", 6.54, 6.852, 32.949], ["Cu", 5.81, 5.588, 35.013], ["Cu", 5.81, 3.06, 35.013], ["Cu", 5.81, 0.532, 35.013], ["Cu", 8.0, 6.852, 35.013], ["Cu", 8.0, 4.324, 35.013], ["Cu", 8.0, 1.796, 35.013], ["Cu", 10.19, 8.117, 35.013], ["Cu", 1.431, 5.588, 35.013], ["Cu", 1.431, 3.06, 35.013], ["Cu", 1.431, 0.532, 35.013], ["Cu", 3.621, 6.852, 35.013], ["Cu", 3.621, 4.324, 35.013], ["Cu", 3.621, 1.796, 35.013], ["Cu", 5.81, 8.117, 35.013], ["Cu", 8.031, 1.266, 14.831], ["Cu", 8.044, 3.921, 14.766], ["Cu", 8.024, 6.387, 14.768], ["Cu", 5.726, 0.024, 14.688], ["Cu", 5.904, 2.507, 14.962], ["Cu", 5.85, 4.985, 14.723], ["Cu", 5.755, 7.54, 15.017], ["Cu", 3.64, 1.253, 15.107], ["Cu", 3.674, 3.719, 14.717], ["Cu", 3.661, 6.191, 14.723], ["Cu", 3.63, 8.712, 14.738], ["Cu", 1.526, 2.448, 14.453], ["Cu", 1.454, 5.144, 14.725], ["Cu", 10.154, 7.667, 14.866], ["Cu", 7.311, 2.54, 12.725], ["Cu", 7.307, 5.081, 12.678], ["Cu", 7.251, 7.597, 12.696], ["Cu", 5.105, 1.309, 12.733], ["Cu", 5.132, 3.785, 12.694], ["Cu", 5.102, 6.334, 12.725], ["Cu", 2.942, 0.031, 12.803], ["Cu", 2.966, 2.507, 12.608], ["Cu", 2.916, 5.025, 12.655], ["Cu", 2.9, 7.539, 12.7], ["Cu", 0.7, 1.192, 12.614], ["Cu", 9.476, 3.821, 12.624], ["Cu", 9.48, 6.345, 12.695], ["Cu", 7.278, 0.008, 12.723], ["Cu", 6.577, 3.801, 10.628], ["Cu", 6.561, 6.332, 10.626], ["Cu", 4.373, 0.023, 10.649], ["Cu", 4.396, 2.536, 10.601], ["Cu", 4.387, 5.065, 10.628], ["Cu", 4.384, 7.603, 10.659], ["Cu", 2.189, 1.255, 10.608], ["Cu", 2.192, 3.79, 10.598], ["Cu", 2.185, 6.319, 10.612], ["Cu", 10.93, 8.825, 10.611], ["Cu", 8.754, 2.524, 10.61], ["Cu", 8.754, 5.073, 10.605], ["Cu", 8.744, 7.594, 10.64], ["Cu", 6.568, 1.271, 10.646], ["Cu", 8.577, 0.544, 26.773], ["Cu", 2.146, 6.887, 26.788], ["Cu", 2.218, 4.344, 26.633], ["Cu", 2.162, 1.828, 26.65], ["Cu", 4.271, 8.24, 26.848], ["Cu", 4.437, 5.677, 26.597], ["Cu", 4.444, 3.127, 26.78], ["Cu", 4.297, 0.649, 26.317], ["Cu", 6.498, 6.877, 26.813], ["Cu", 6.669, 4.326, 26.528], ["Cu", 6.46, 1.78, 26.912], ["Cu", 8.659, 8.079, 26.875], ["Cu", 8.829, 5.531, 26.791], ["Cu", 8.755, 2.959, 26.796], ["Cu", 7.979, 1.796, 28.894], ["Cu", 10.178, 8.106, 28.85], ["Cu", 1.454, 5.579, 28.836], ["Cu", 1.454, 3.08, 28.798], ["Cu", 1.398, 0.587, 28.827], ["Cu", 3.642, 6.853, 28.805], ["Cu", 3.623, 4.345, 28.801], ["Cu", 3.636, 1.787, 28.724], ["Cu", 5.808, 8.143, 28.816], ["Cu", 5.813, 5.557, 28.759], ["Cu", 5.81, 3.085, 28.851], ["Cu", 5.77, 0.509, 28.881], ["Cu", 7.988, 6.812, 28.879], ["Cu", 7.996, 4.306, 28.801], ["Cu", 7.265, 3.073, 30.905], ["Cu", 7.267, 0.527, 30.909], ["Cu", 9.46, 6.847, 30.908], ["Cu", 9.457, 4.328, 30.888], ["Cu", 0.707, 1.812, 30.903], ["Cu", 2.899, 8.124, 30.884], ["Cu", 2.896, 5.599, 30.887], ["Cu", 2.895, 3.062, 30.865], ["Cu", 2.894, 0.546, 30.868], ["Cu", 5.087, 6.853, 30.869], ["Cu", 5.071, 4.339, 30.887], ["Cu", 5.071, 1.807, 30.891], ["Cu", 7.26, 8.109, 30.909], ["Cu", 7.257, 5.575, 30.892], ["W", 6.121, 6.72, 22.255], ["C", 8.989, 5.566, 20.813], ["W", 1.646, 0.042, 19.635], ["C", 7.49, 2.779, 20.414], ["W", 1.564, 4.763, 22.157], ["W", 4.52, 2.828, 21.557], ["C", 10.674, 8.167, 17.861], ["W", 7.644, 6.21, 24.416], ["W", 7.829, 6.659, 19.383], ["C", 8.834, 8.581, 20.251], ["W", 4.991, 0.255, 23.613], ["W", 5.713, 1.76, 19.26], ["C", 4.603, 7.657, 21.17], ["W", 2.889, 5.873, 24.356], ["C", 7.807, 7.525, 17.329], ["W", 7.678, 2.926, 17.284], ["W", 6.668, 8.769, 20.602], ["C", 7.99, 4.841, 18.113], ["W", 1.89, 3.565, 16.858], ["C", 1.831, 2.673, 23.107], ["W", 6.766, 0.34, 16.994], ["W", 2.705, 0.729, 22.326], ["W", 5.393, 4.512, 23.828], ["C", 7.327, 7.975, 25.345], ["W", 1.755, 7.036, 19.78], ["C", 9.615, 6.08, 23.823], ["W", 9.582, 6.393, 17.266], ["W", 6.9, 1.207, 21.942], ["W", 2.902, 2.188, 19.292], ["C", 2.587, 5.47, 16.456], ["W", 7.659, 4.185, 22.013], ["W", 0.942, 1.148, 24.425], ["C", 4.92, 5.119, 17.813], ["W", 3.671, 7.154, 17.115], ["C", 3.778, 4.283, 25.275], ["W", 6.607, 5.839, 16.999], ["W", 9.735, 8.169, 24.5], ["W", 9.267, 3.961, 19.508], ["W", 1.126, 0.949, 17.065], ["W", 7.184, 2.144, 24.536], ["W", 8.123, 1.006, 19.296], ["W", 2.726, 8.052, 22.24], ["W", 6.226, 4.35, 19.47], ["C", 3.006, 7.929, 24.512], ["W", 9.403, 3.944, 24.485], ["W", 3.137, 4.878, 18.749], ["C", 5.667, 4.649, 21.685], ["C", 7.374, 4.158, 24.32], ["C", 3.047, 1.828, 17.083], ["W", 6.189, 8.838, 17.618], ["W", 3.849, 5.566, 21.294], ["C", 5.493, 2.325, 23.337], ["C", 2.709, 3.856, 20.564], ["W", 5.115, 6.762, 19.266], ["W", 4.754, 3.092, 17.224], ["W", 0.637, 2.078, 21.506], ["W", 5.071, 7.601, 24.486], ["C", 9.055, 2.627, 15.903], ["W", 8.79, 7.262, 22.062], ["W", 3.52, 2.452, 24.335]]}, "run_times": ["r²SCAN relaxation of a bulk crystal, in our DFT code (1 atoms): 5 s on 8 vCPUs (AMD EPYC).", "r²SCAN relaxation of the bulk crystals on their common plane lattice, in our DFT code (1 atoms): 6 s on 16 vCPUs (AMD EPYC).", "melting and quenching of the film with the learned potentials PET-MAD-XS and PET-MAD (200 atoms): 2,406 s on 16 vCPUs (AMD EPYC).", "r²SCAN relaxation of the stack, in our DFT code, 3 runs (200 atoms): 61 to 103 s each on one H200.", "r²SCAN single point, in our DFT code, 31 runs (42 to 200 atoms): 22 to 162 s each on one H200.", "search for the weakest rigid cut with the learned potentials PET-MAD-XS and PET-MAD, 3 runs (200 atoms): 138 to 240 s each on 16 vCPUs (AMD EPYC, Intel Xeon).", "r²SCAN relaxation of one of the parted halves, in our DFT code, 6 runs (42 to 158 atoms): 10 to 57 s each on one H200.", "PBEsol relaxation of a bulk crystal, in our DFT code (1 atoms): 5 s on 8 vCPUs (AMD EPYC).", "PBEsol single point, in our DFT code, 9 runs (56 to 200 atoms): 15 to 66 s each on one H200.", "RPBE relaxation of a bulk crystal, in our DFT code (1 atoms): 5 s on 8 vCPUs (AMD EPYC).", "RPBE single point, in our DFT code, 9 runs (56 to 200 atoms): 21 to 78 s each on one H200.", "r²SCAN transmission in our DFT code, 3 runs (340 atoms): 157 to 174 s each on one H200.", "PBEsol transmission in our DFT code (340 atoms): 124 s on one H200.", "LAK transmission in our DFT code (340 atoms): 197 s on one H200."]}